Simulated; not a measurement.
{"formula": "Hf2CoAl8", "space_group": "P4/mmm", "property": "Bader charges", "method": {"name": "r²SCAN, with Bader's analysis of the density", "program": "our DFT code", "known_error": "In our tests on over 100 crystals, our DFT code's and VASP's mean charges of an element differed by 0.01 e in the median, and by about 0.3 e at most, in perchlorates, where our DFT code's match a calculation with all the electrons."}, "notes": ["Sites are numbered by element in the order of the structure's list, and are given only where an element's atoms differ by 0.05 e or more.", "A Bader charge is not an oxidation state: in a salt it's usually smaller, and in an alloy it also counts how the atoms share the space.", "Our own script averages the atoms' charges, and gives any maximum of the density on a bond between two like atoms of a non-metal or metalloid to those atoms.", "Electrons between the atoms, as in an electride, count as an atom's unless the density has a maximum there.", "The values leave out spin–orbit coupling.", "The remaining notes are on the crystal's structure and ground state.", "r²SCAN puts the magnetic metals Cr, Fe and Co too low in energy beside many of their compounds, so one that has been made can seem unstable, most of all where that element is among its competing phases."], "values": {"mean_charges_e": {"Hf": 0.8, "Co": -4.13, "Al": 0.32}, "charges_of_unlike_sites_e": {"Al1": -0.27, "Al2": -0.39, "Al3": 0.96}, "mean_basin_volumes_Å3": {"Hf": 16.6, "Co": 29.9, "Al": 14.3}}, "structure": {"cell": {"a": 4.074, "c": 10.676}, "sites": [["Hf", "2g", 0, 0, 0.3107], ["Co", "1a", 0, 0, 0], ["Al", "2e", 0, 0.5, 0.5], ["Al", "2h", 0.5, 0.5, 0.3084], ["Al", "4i", 0, 0.5, 0.1206]], "relaxed_in": "r²SCAN", "starting_structure": "a calculated one from the Alexandria database"}, "ground_state": {"method": "r²SCAN", "program": "our DFT code", "energy_above_hull_meV_per_atom": 6, "magnetic_order": "none"}, "run_times": {"this_property": ["Our DFT code, r²SCAN single point with Bader charges (11 atoms, 486 k-points): 27 s on 4 vCPUs (AMD EPYC)."]}}